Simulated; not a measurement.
{"formula": "Y3Ir2Al9", "space_group": "Immm", "property": "optical response and colour of a metal", "method": {"name": "r²SCAN", "program": "dft", "known_error": "In our tests on 21 metals, its reflectance near 633 nm missed the measured one by 4 percentage points in the median, but by 19 to 28 in copper, TiN and AuAl₂, and in an earlier test by 38 in VN."}, "notes": ["The spectrum is that of independent particles, without local fields or spin–orbit coupling. The free electrons' damping isn't calculated, but taken as 0.1 eV. The transitions between bands are smeared by 0.1 eV, and their lifetimes, which would smooth peaks and dips, are left out.", "A reflectance is a flat surface's at normal incidence, and the colour is that of its mirror reflection in daylight. They and ε are means over polarisations. The film is free-standing and has that mean ε, and the sunlight is AM1.5G. The sphere is far smaller than the wavelength, and a value for a range is a mean over photon energy.", "The lowest plasmon is taken as the first energy at which ε₁ rises through zero with an ε₂ under 2, or under 5 if that zero is sharp. The strongest peak of energy loss can lie far higher. Over 8 eV ε₁ often grazes zero, so the plasmon can be many eV wide, and another zero could have counted. Its energy hasn't been tested against measurement."], "values": {"unscreened_plasma_energy_of_free_electrons_eV": 2.84, "least_unscreened_plasma_energy_over_polarisations_eV": 2.59, "polarisation_of_plasmon_and_onset": "along a", "lowest_plasmon_eV": 15.85, "interband_onset_eV": null, "reflectance_percent": {"450 nm": 50, "550 nm": 55, "633 nm": 59, "650 nm": 60}, "permittivity_at_633_nm": {"ε1": -2.0, "ε2": 25}, "interband_ε2": {"0.5 eV": 26, "0.75 eV": 29, "1 eV": 35, "1.25 eV": 37, "1.5 eV": 32, "2 eV": 24, "3 eV": 16, "5 eV": 9.9}, "plasmonic_quality_−ε1/ε2_at_633_nm": 0.08, "colour_CIELAB": {"L*": 79, "a*": 1, "b*": 4, "C*": 4}, "sunlight_absorbed_by_an_opaque_piece_percent": 43, "daylight_through_a_10_nm_film_percent": 21, "width_of_hyperbolic_range_eV": 0.0, "absorption_of_a_small_sphere_in_water_um2_per_um3": {"400 to 700 nm": 14, "700 to 1350 nm": 3.6}, "mean_interband_ε2_from_800_to_2500_nm": 32}, "structure": {"cell": {"a": 4.283, "b": 9.643, "c": 12.315}, "sites": [["Y", "2a", 0, 0, 0], ["Y", "4i", 0, 0, 0.295], ["Ir", "4h", 0, 0.1784, 0.5], ["Al", "2d", 0.5, 0, 0.5], ["Al", "8l", 0, 0.2841, 0.1287], ["Al", "8l", 0, 0.3611, 0.3499]], "relaxed_in": "r²SCAN", "starting_structure": "a calculated one from the Alexandria database"}, "ground_state": {"method": "r²SCAN", "program": "dft", "energy_above_hull_meV_per_atom": 98, "magnetic_order": "none"}, "notes_on_the_results": {"notes": ["The free electrons' plasma energy is 2.84 eV (3.3 along a, 2.6 along b and 2.6 along c). The plasmon is given for light polarised along a, where the crystal conducts best. That polarisation's ε₁ first rises through zero at 0.59 eV, but with an ε₂ of 41 that is too damped to count as a plasmon. The lowest zero that is sharp, or has little loss, is the plasmon at 15.85 eV.", "Up to 8 eV, the mean ε₂ of the transitions between bands has a local peak of 37 at 1.2 eV. For light polarised along a, the ε₂ of the transitions between bands is already over 1 at 0.3 eV, the lowest energy that is looked at, so no onset is given. A clear window, in which it stays under 1 just above the plasmon, is looked for only where the plasmon lies under 5 eV.", "At 633 nm, depending on the polarisation, it reflects 61% along a, 58% along b and 56% along c, a contrast of 5 points.", "The absorption of a small sphere of it in water has no strong, clear peak between 0.5 and 5 eV, but rises to 53 μm² per μm³ by 5 eV. The sphere's plasmon needs ε₁ near −3.5 and a small ε₂.", "From 1.99 eV to 3.00 eV, ε₁ is negative for one polarisation and positive for another, and that is the widest of several such stretches. But to count as hyperbolic it has to be larger in size than ε₂ in both, and no such range is 0.05 eV wide. Within that stretch it comes nearest at 2.50 eV, where ε is −1.9 + 16i along a, −3.1 + 18i along b and 3.3 + 19i along c."]}, "run_times": {"this_property": ["r²SCAN single point with independent-particle optics (14 atoms, 288 k-points, 144-point k-mesh for the optics, 148 bands, k·p interpolation between the k-points): 2.4 min on 4 vCPUs (Intel Xeon)."]}}